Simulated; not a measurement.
{"formula": "Sr3GeCl2", "space_group": "Immm", "property": "refractive index and optical absorption", "method": {"name": "r²SCAN+rVV10 by independent particles, moved to HSE06's gap, without excitons, local fields, phonons or spin–orbit coupling", "program": "dft", "known_error": "In our tests on 54 crystals with direct gaps over 1.2 eV, it missed the refractive index measured below the gap by 3% on average, while Abbe numbers were about a quarter too high, and absorption near the edge was often only half the measured."}, "notes": ["Coordinates of k are in the reciprocal axes of the conventional cell."], "caution": "Some of these results are doubtful; see the notes after them.", "values": {"refractive_index_at_long_wavelengths": 3.09, "electronic_permittivity": 9.53, "refractive_index_at_589_nm": 2.73, "refractive_index_at_589_nm_by_polarisation": {"along a": 1.97, "along b": 3.0, "along c": 3.1}, "birefringence_at_long_wavelengths": 0.618, "birefringence_at_589_nm": 1.13, "abbe_number": null, "onset_of_direct_absorption_at_1_per_μm_eV": 0.49, "onset_above_band_gap_eV": 0.09, "onset_of_direct_absorption_at_10_per_μm_eV": 1.43, "direct_absorption_at_589_nm_per_μm": 24, "efficiency_of_an_ideal_solar_cell_0.5_μm_thick_by_direct_absorption_percent": 9.5}, "structure": {"cell": {"a": 4.535, "b": 6.142, "c": 13.213}, "sites": [["Sr", "2a", 0, 0, 0], ["Sr", "4i", 0, 0, 0.3465], ["Ge", "2d", 0.5, 0, 0.5], ["Cl", "4j", 0.5, 0, 0.1732]], "relaxed_in": "r²SCAN+rVV10", "starting_structure": "a calculated one, made by putting other elements into a structure from the Materials Project or the Crystallography Open Database and relaxing it with the learned potential PET-OMat"}, "ground_state": {"method": "r²SCAN+rVV10", "program": "dft", "energy_above_hull_meV_per_atom": 32, "magnetic_order": "none"}, "notes_on_the_results": {"notes": ["Every transition is moved up by 0.26 eV, which makes the least direct gap 0.48 eV, as in HSE06. The band gap in HSE06 is 0.40 eV, and without phonons nothing is absorbed between the two.", "The transition across r²SCAN+rVV10's least direct gap, at the zone-boundary point k = (0, 0, 1), is weak: its Kane energy 2|p|²/m is 0.47 eV, as a mean over polarisations (1.4 along a, 0.00 along b and 0.00 along c). The first transition at that point whose mean Kane energy is 1 eV or more lies 2.12 eV higher.", "Some polarisation reaches 1 per μm at 0.48 eV, and at 0.86 eV all of them do, a spread of 0.39 eV. By axis, it is first reached at 0.48 eV along a, 0.86 eV along b and 0.82 eV along c.", "Up to 7 eV, the mean ε₂, smoothed by 0.1 eV, has peaks of 6.4 at 2.0 eV, 6.7 at 3.2 eV and 4.5 at 5.8 eV.", "Light of 589 nm lies above the direct gap, so the index there is the real part of a complex one, which we haven't tested and which can change fast with the wavelength. The mean index doesn't rise from 656 nm to 486, where it is 3.02 and 2.44, so it has no Abbe number.", "Sunlight (AM1.5G) offers 67.0 mA/cm² above the band gap of 0.40 eV, of which a film 500 nm thick on a mirror, with no reflection at its front, absorbs 66.2 by direct transitions. With only the radiative loss of a perfect absorber with that gap, a film's efficiency would be 9.5%. That is as uncertain as the absorption near the edge.", "The shift exceeds the gap that it corrects, so the strength of the absorption near the edge is uncertain.", "Where absorption is strong near so narrow a direct gap, a small error in that gap changes the index greatly, even at long wavelengths. So the index, the permittivity and any birefringence may be far off.", "The onsets share the error of HSE06's gap. In our tests on 27 semiconductors to which it gave under 1 eV, HSE06 missed the measured gap by 0.2 eV on average.", "The remaining notes are on the crystal's structure and ground state.", "In r²SCAN+rVV10, a gap as narrow as this crystal's is often half the real one, or less."]}, "run_times": {"this_property": ["HSE06 single point with band energies, 2 runs (6 atoms, 72 k-points): 12 s (bands at 1 k-point) and 20 s (bands at 4 k-points) on 16 vCPUs.", "r²SCAN+rVV10 single point with independent-particle optics (6 atoms, 320 k-points, 160-point k-mesh for the optics, 77 bands, k·p interpolation between the k-points): 43 s on 4 vCPUs (Intel Xeon).", "r²SCAN+rVV10 single point with independent-particle optics (6 atoms, 320 k-points, 1 k-point for the optics, 24 empty bands): 51 s on 4 vCPUs (Intel Xeon).", "Together these used 15 vCPU-minutes."]}}